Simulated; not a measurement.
{"property": "hyperfine couplings of a paramagnetic defect, as ESR and ENDOR would see them", "host": "silicon", "formula": "Si", "defect": "Ge on a site of Si next to Zn on a site of Si", "symbol": "Ge_Si–Zn_Si", "charge": -1, "spin_S": "1/2", "method": "Every coupling is calculated by DFT, and not measured, in the plane-wave PAW program VASP 6.6.1 (a patched build), with the tensors as in Szász, Hornos, Marsman and Gali (Phys. Rev. B 88, 075202). Each is under its method's name: the screened hybrid HSE06; DD-PBE0, an unscreened hybrid with a share of 1/ε∞ = 0.089 of exact exchange (with ε∞ from HSE06 in our DFT code); the meta-GGA r²SCAN; or the GGA PBEsol. With less exact exchange a trapped carrier tends to spread further. The cell has 216 sites, on r²SCAN's lattice from our DFT code, with the Γ point alone, a cutoff of 400 eV and the PAW files Ge_GW, Si_GW and Zn_GW. The starting structure and the spin came from an earlier search over sites, shapes and spins, in r²SCAN and HSE06 in our DFT code. That state was first relaxed more tightly in HSE06 in that program. HSE06 relaxed it at that spin, aiming at forces under 0.05 eV/Å. Each method was then made self-consistent at that one structure and spin, from HSE06's orbitals. To show the one k-point's error, which is probably smaller in the hybrids, PBEsol was also run on a 2×2×2 Monkhorst–Pack mesh. It leaves out the frozen core's polarisation at Ge, Si and Zn. No quadrupole coupling is given for Ge, as the field gradient there depends too much on the PAW file or on spin–orbit coupling. The calculation is scalar-relativistic, with no spin–orbit coupling, and so has no g shift and no orbital term. It has no vibrations either. Nuclear spins, moments and abundances are from EasySpin's table, after Stone (IAEA INDC(NDS)-0658 and 0650). For Zn the quadrupole moment is from Stone's later table (INDC(NDS)-0833).", "lab_check": "For nuclei other than transition-metal guests' own, the method passed its check against 73 measured couplings of 45 centres: HSE06's median error in a coupling's size was 7%, with 65 within 30%. DD-PBE0's was 7%, r²SCAN's 10% and PBEsol's 19%. HSE06's median error in 16 measured quadrupole couplings' sizes was 8%, and 58 of 71 centres had the point group of their source's model. Signs weren't checked, and many of the measured values were read from abstracts or from others' tables. Another 8 measured centres have no finished calculation.", "known_error": "In tests in HSE06 on a few centres, the largest coupling of the atom with the most spin changed by up to 7% in a cell twice as large (5 centres, in SiC, AlN, Si₃N₄ and HfO₂), by up to 3% with a higher cutoff and finer grids (9 centres), and by under 1% when relaxed further (10). In the first two of those tests, weaker couplings changed by up to 11% and 6%. All of those were at the Γ point. For five more centres in smaller cells of InGaZnO₄, In₂O₃ and ZnO, three of them at a mean-value point, the higher cutoff and finer grids changed none by over 4%. In narrower gaps the spin reaches further, and the errors are larger: for Se⁺ in Si, in PBEsol, 512 sites on a mesh changed the nearest Si's coupling by about 20%, and a weaker one by over a factor of two. Each PAW file was tested on a few small radicals or free ions, against all-electron X2C in PySCF in the same functional, with the coupling's operator by our own code. Each isotope below has VASP's error in a for the worst test with s-like spin, and for the worst with pure p or d spin, whose a comes from polarisation alone, where there was such a test. Those errors are percentages of the all-electron HSE06 value, and a positive one lies on the side away from zero. With p or d spin, much of r²SCAN's and PBEsol's difference from HSE06 in a is this error in the core's treatment, so b and the atoms' spins compare the functionals more fairly. The field gradients weren't tested in that way. Quadrupole couplings of B, Zn, Ga, Ge and In may be somewhat off. Searching 61 defects again, with three times the random moves, found a lower state at 7 of their 183 stable charges (4%).", "definitions": "Couplings are for H = S·A·I, with the state's whole spin S, and include the sign of the isotope's magnetic moment. The isotropic part a is the contact term. The axial part b is half of the dipolar principal value of largest size, so an axial tensor has a + 2b along its axis and a − b across it. At g = 2, 28.0 MHz splits a line by 1 mT. Vzz is the electric field gradient's principal value of largest size, and η is |Vxx − Vyy|/|Vzz|. In the methods other than HSE06, b and Vzz are from the principal values whose axes lie nearest to HSE06's. An atom's spin is the net spin, in electrons, of all the space that is nearer to it than to any other atom, so a vacancy's is shared among its neighbours. The parts by angular momentum are those within its PAW sphere, which misses much of a diffuse orbital and can take in some of a neighbour's. Places are in Å from the defect's middle. They and the axes are in the Cartesian frame of the primitive cell below. A small v is a vacancy.", "notes": ["In PBEsol on the mesh a level is partly filled, or a filled one lies above an empty one, so there the state isn't a gapped ground state at this spin."], "structure_in_HSE06": {"in_words": "One Ge lies on a 4-fold site of Si, with 3 Si at 2.38 Å and 1 Zn at 2.57 Å. One Zn lies on a 4-fold site of Si, with 3 Si at 2.35 Å and 1 Ge at 2.57 Å. Those two atoms are 2.57 Å apart.", "atoms_as_element_x_y_z_spin": ["Ge -0.74 0.74 0.74 0.32", "Zn 0.74 -0.74 -0.74 0.12", "Si 2.01 -2.01 0.77 0.03", "Si -0.77 -2.01 -2.01 0.03", "Si 2.01 0.77 -2.01 0.03", "Si -2.08 2.08 -0.70 0.03", "Si 0.70 2.08 2.08 0.03", "Si -2.08 -0.70 2.08 0.03"]}, "spin_on_all_atoms_by_element": {"HSE06": {"Ge": 0.32, "Si": 0.55, "Zn": 0.12}, "DD-PBE0": {"Ge": 0.27, "Si": 0.61, "Zn": 0.11}, "r²SCAN": {"Ge": 0.28, "Si": 0.6, "Zn": 0.11}, "PBEsol": {"Ge": 0.22, "Si": 0.69, "Zn": 0.09}, "PBEsol on the mesh": {"Ge": 0.19, "Si": 0.71, "Zn": 0.1}}, "isotopes": {"⁷³Ge": {"I": "9/2", "γ/2π_MHz/T": -1.49, "Q_barn": -0.19, "natural_abundance_percent": 7.73, "tests_on_radicals": {"with s-like spin": {"all_electron_a_in_HSE06_MHz": -209, "VASP's_error_percent": {"HSE06": 1, "r²SCAN": -2, "PBEsol": 1}}, "with pure p spin": {"all_electron_a_in_HSE06_MHz": -60.2, "VASP's_error_percent": {"HSE06": -3, "r²SCAN": -14, "PBEsol": 0}}, "VASP's_error_in_b_in_HSE06_percent": 1}}, "⁶⁷Zn": {"I": "5/2", "γ/2π_MHz/T": 2.669, "Q_barn": 0.122, "natural_abundance_percent": 4.1, "tests_on_radicals": {"with s-like spin": {"all_electron_a_in_HSE06_MHz": 577, "VASP's_error_percent": {"HSE06": -2, "r²SCAN": -1, "PBEsol": 0}}, "VASP's_error_in_b_in_HSE06_percent": 3}}, "²⁹Si": {"I": "1/2", "γ/2π_MHz/T": -8.465, "natural_abundance_percent": 4.6832, "tests_on_radicals": {"with s-like spin": {"all_electron_a_in_HSE06_MHz": -416, "VASP's_error_percent": {"HSE06": 1, "r²SCAN": -5, "PBEsol": 2}}, "with pure p spin": {"all_electron_a_in_HSE06_MHz": -145, "VASP's_error_percent": {"HSE06": 3, "r²SCAN": -15, "PBEsol": 8}}, "VASP's_error_in_b_in_HSE06_percent": -1}}}, "about_the_shells": "No symmetry was imposed on the runs. The approximate point group has those of the crystal's operations that keep the nearby atoms within 0.07 Å (0.2 Å in a flexible network, if its bonds match), and the main spins and their couplings within 15%, in HSE06 or on a mesh if one was run. Spins and tensors are averaged over it, since the supercell and its k-point often have less symmetry than the defect. Where they split like nuclei by more than that, the group found is too low. A shell is the nuclei of one element that lie about as far from the defect's middle and whose principal values match within about 5% of the largest, by symmetry or by chance. Its values are their mean, and its place, neighbours and axis are those of one of them. Only the defect's own atoms, those with the most spin and the most strongly coupled are given, and none that lies nearly as close to the defect's image in the next cell. The values are for one frozen structure, whose spin can be gathered on fewer atoms than ESR finds. A real centre that hops or tunnels between like distortions shows their average, and one on another of the host's sites may differ.", "approximate_point_group": "C3v", "shells": [{"nucleus": "⁷³Ge", "count": 1, "role": "the defect's own and the one with the most spin in HSE06", "place_Å": "-0.74 0.74 0.74", "neighbours": "3 Si at 2.38 Å and 1 Zn at 2.57 Å", "spin_on_each_atom": {"HSE06": 0.324, "DD-PBE0": 0.273, "r²SCAN": 0.283, "PBEsol": 0.217, "PBEsol on the mesh": 0.191}, "spin_in_its_sphere_in_HSE06": {"s": 0.02, "p": 0.179, "d": 0.001}, "isotropic_a_MHz": {"HSE06": -55.6, "DD-PBE0": -45.8, "r²SCAN": -46.7, "PBEsol": -40.4, "PBEsol on the mesh": -31.7}, "axial_b_MHz": {"HSE06": -18.8, "DD-PBE0": -15.8, "r²SCAN": -16.7, "PBEsol": -12.4, "PBEsol on the mesh": -10.7}, "principal_values_in_HSE06_MHz": [-93.2, -36.8, -36.8], "axis_of_b_in_HSE06": "0.58 -0.58 -0.58"}, {"nucleus": "⁶⁷Zn", "count": 1, "role": "the defect's own", "place_Å": "0.74 -0.74 -0.74", "from_the_nearest_atom_with_the_most_spin_Å": 2.57, "neighbours": "3 Si at 2.35 Å and 1 Ge at 2.57 Å", "spin_on_each_atom": {"HSE06": 0.125, "DD-PBE0": 0.112, "r²SCAN": 0.111, "PBEsol": 0.094, "PBEsol on the mesh": 0.103}, "spin_in_its_sphere_in_HSE06": {"s": -0.001, "p": 0.052, "d": 0.009}, "isotropic_a_MHz": {"HSE06": -10.6, "DD-PBE0": -4.9, "r²SCAN": -9.17, "PBEsol": 2.13, "PBEsol on the mesh": 0.1}, "axial_b_MHz": {"HSE06": 9.58, "DD-PBE0": 8.75, "r²SCAN": 9.04, "PBEsol": 7.35, "PBEsol on the mesh": 5.63}, "principal_values_in_HSE06_MHz": [-20.2, -20.2, 8.53], "axis_of_b_in_HSE06": "0.58 -0.58 -0.58", "quadrupole_coupling_eQVzz/h_MHz": {"HSE06": 32.6, "DD-PBE0": 30.1, "r²SCAN": 30.7, "PBEsol": 27.0, "PBEsol on the mesh": 23.3}, "η_in_HSE06": 0.0}, {"nucleus": "²⁹Si", "count": 3, "place_Å": "-3.43 3.43 0.70", "from_the_nearest_atom_with_the_most_spin_Å": 3.8, "neighbours": "4 Si at 2.36 Å", "spin_on_each_atom": {"HSE06": 0.034, "DD-PBE0": 0.033, "r²SCAN": 0.033, "PBEsol": 0.03, "PBEsol on the mesh": 0.027}, "spin_in_its_sphere_in_HSE06": {"s": 0.002, "p": 0.014, "d": 0.001}, "isotropic_a_MHz": {"HSE06": -17.6, "DD-PBE0": -15.4, "r²SCAN": -19.8, "PBEsol": -14.0, "PBEsol on the mesh": -13.2}, "axial_b_MHz": {"HSE06": -4.72, "DD-PBE0": -4.55, "r²SCAN": -4.63, "PBEsol": -4.11, "PBEsol on the mesh": -3.46}, "principal_values_in_HSE06_MHz": [-27.1, -13.2, -12.6], "axis_of_b_in_HSE06": "0.59 -0.59 -0.54"}, {"nucleus": "²⁹Si", "count": 3, "place_Å": "3.36 -0.61 -3.36", "from_the_nearest_atom_with_the_most_spin_Å": 5.96, "neighbours": "4 Si at 2.35 to 2.36 Å", "spin_on_each_atom": {"HSE06": 0.026, "DD-PBE0": 0.027, "r²SCAN": 0.027, "PBEsol": 0.026, "PBEsol on the mesh": 0.023}, "spin_in_its_sphere_in_HSE06": {"s": 0.002, "p": 0.011, "d": 0.001}, "isotropic_a_MHz": {"HSE06": -12.5, "DD-PBE0": -10.9, "r²SCAN": -14.5, "PBEsol": -10.0, "PBEsol on the mesh": -10.6}, "axial_b_MHz": {"HSE06": -3.76, "DD-PBE0": -3.81, "r²SCAN": -3.87, "PBEsol": -3.67, "PBEsol on the mesh": -2.85}, "principal_values_in_HSE06_MHz": [-20.0, -8.9, -8.51], "axis_of_b_in_HSE06": "0.60 -0.53 -0.60"}, {"nucleus": "²⁹Si", "count": 3, "caution": "Some of these results are doubtful; see the notes after them.", "place_Å": "2.01 -2.01 0.77", "from_the_nearest_atom_with_the_most_spin_Å": 3.89, "neighbours": "3 Si at 2.33 to 2.36 Å and 1 Zn at 2.35 Å", "spin_on_each_atom": {"HSE06": 0.028, "DD-PBE0": 0.027, "r²SCAN": 0.027, "PBEsol": 0.026, "PBEsol on the mesh": 0.036}, "spin_in_its_sphere_in_HSE06": {"s": 0.001, "p": 0.01, "d": 0.002}, "isotropic_a_MHz": {"HSE06": -7.64, "DD-PBE0": -5.82, "r²SCAN": -9.58, "PBEsol": -5.32, "PBEsol on the mesh": -10.4}, "axial_b_MHz": {"HSE06": -3.44, "DD-PBE0": -3.35, "r²SCAN": -3.29, "PBEsol": -3.13, "PBEsol on the mesh": -3.81}, "principal_values_in_HSE06_MHz": [-14.5, -4.39, -4.01], "axis_of_b_in_HSE06": "0.69 -0.69 0.23", "notes_on_the_results": {"caution": ["Between the one k-point and the mesh, PBEsol differs by over a third in this shell's largest hyperfine coupling, so every method is rough there."]}}, {"nucleus": "²⁹Si", "count": 3, "place_Å": "-4.79 4.80 -0.66", "from_the_nearest_atom_with_the_most_spin_Å": 5.9, "neighbours": "4 Si at 2.36 Å", "spin_on_each_atom": {"HSE06": 0.013, "DD-PBE0": 0.013, "r²SCAN": 0.013, "PBEsol": 0.013, "PBEsol on the mesh": 0.011}, "spin_in_its_sphere_in_HSE06": {"s": 0.001, "p": 0.005, "d": 0.001}, "isotropic_a_MHz": {"HSE06": -7.06, "DD-PBE0": -6.69, "r²SCAN": -8.24, "PBEsol": -7.17, "PBEsol on the mesh": -6.02}, "axial_b_MHz": {"HSE06": -1.85, "DD-PBE0": -1.82, "r²SCAN": -1.83, "PBEsol": -1.71, "PBEsol on the mesh": -1.37}, "principal_values_in_HSE06_MHz": [-10.8, -5.38, -5.04], "axis_of_b_in_HSE06": "0.66 -0.66 0.37"}, {"nucleus": "²⁹Si", "count": 3, "place_Å": "4.74 -4.74 0.71", "from_the_nearest_atom_with_the_most_spin_Å": 7.75, "neighbours": "4 Si at 2.35 to 2.36 Å", "spin_on_each_atom": {"HSE06": 0.01, "DD-PBE0": 0.01, "r²SCAN": 0.011, "PBEsol": 0.01, "PBEsol on the mesh": 0.011}, "spin_in_its_sphere_in_HSE06": {"s": 0.001, "p": 0.004}, "isotropic_a_MHz": {"HSE06": -4.62, "DD-PBE0": -4.03, "r²SCAN": -5.6, "PBEsol": -3.65, "PBEsol on the mesh": -4.85}, "axial_b_MHz": {"HSE06": -1.42, "DD-PBE0": -1.45, "r²SCAN": -1.46, "PBEsol": -1.42, "PBEsol on the mesh": -1.36}, "principal_values_in_HSE06_MHz": [-7.47, -3.3, -3.1], "axis_of_b_in_HSE06": "0.67 -0.67 0.33"}, {"nucleus": "²⁹Si", "count": 3, "place_Å": "0.70 2.08 2.08", "from_the_nearest_atom_with_the_most_spin_Å": 2.38, "neighbours": "3 Si at 2.35 to 2.36 Å and 1 Ge at 2.38 Å", "spin_on_each_atom": {"HSE06": 0.029, "DD-PBE0": 0.029, "r²SCAN": 0.025, "PBEsol": 0.028, "PBEsol on the mesh": 0.025}, "spin_in_its_sphere_in_HSE06": {"p": 0.007, "d": 0.003}, "isotropic_a_MHz": {"HSE06": 1.63, "DD-PBE0": 0.75, "r²SCAN": -2.1, "PBEsol": -0.64, "PBEsol on the mesh": -1.89}, "axial_b_MHz": {"HSE06": -3.24, "DD-PBE0": -3.15, "r²SCAN": -3.05, "PBEsol": -2.93, "PBEsol on the mesh": -2.43}, "principal_values_in_HSE06_MHz": [5.56, -4.86, 4.17], "axis_of_b_in_HSE06": "0.15 0.70 0.70"}], "agreement_between_methods": {"about": "Each is against HSE06. The overlap is 1 − Σ|s − s′|/Σ(|s| + |s′|) over all atoms, and is 1 where their spins are the same. The counts and the mean are over the shells above that have a principal value of 5 MHz or more in HSE06, and the mean is of the changes' sizes, in the principal value whose axis lies nearest to that of HSE06's largest.", "DD-PBE0": {"overlap_of_the_atoms'_spins": 0.93, "shells_with_the_same_sign_of_a": "8 of 8", "same_strongest_shell": true, "mean_change_in_the_largest_principal_value_percent": 14}, "r²SCAN": {"overlap_of_the_atoms'_spins": 0.93, "shells_with_the_same_sign_of_a": "7 of 8", "same_strongest_shell": true, "mean_change_in_the_largest_principal_value_percent": 19}, "PBEsol": {"overlap_of_the_atoms'_spins": 0.84, "shells_with_the_same_sign_of_a": "6 of 8", "same_strongest_shell": true, "mean_change_in_the_largest_principal_value_percent": 28}}, "host_crystal": {"space_group": "Fd-3m", "primitive_cell_Å": ["0.0000 2.7221 -2.7221", "-2.7221 -2.7221 0.0000", "0.0000 2.7221 2.7221"], "supercell_matrix": [[-3, -6, -3], [-3, 0, 3], [-3, 0, -3]], "nearest_image_Å": 16.3}, "run_times": ["a rough start in PBEsol or PBEsol+U, an HSE06 relaxation, and the couplings in HSE06 and then in the three other methods, and in PBEsol on a mesh, in VASP (216 atoms): 4,184 s on 32 vCPUs (Intel Xeon)."]}